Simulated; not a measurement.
{"formula": "Cu14AuAl", "space_group": "Amm2", "property": "Bader charges", "method": {"name": "r²SCAN, with Bader's analysis of the density", "program": "our DFT code", "known_error": "In our tests on over 100 crystals, our DFT code's and VASP's mean charges of an element differed by 0.01 e in the median, and by about 0.3 e at most, in perchlorates, where our DFT code's match a calculation with all the electrons."}, "notes": ["Sites are numbered by element in the order of the structure's list, and are given only where an element's atoms differ by 0.05 e or more.", "A Bader charge is not an oxidation state: in a salt it's usually smaller, and in an alloy it also counts how the atoms share the space.", "Our own script averages the atoms' charges, and gives any maximum of the density on a bond between two like atoms of a non-metal or metalloid to those atoms.", "Electrons between the atoms, as in an electride, count as an atom's unless the density has a maximum there.", "The values leave out spin–orbit coupling."], "structure": {"cell": {"a": 8.405, "b": 5.141, "c": 8.923}, "sites": [["Cu", "2a", 0, 0, 0], ["Cu", "2a", 0, 0, 0.4988], ["Cu", "4c", 0.2417, 0, 0.6628], ["Cu", "4c", 0.2474, 0, 0.1651], ["Cu", "4d", 0, 0.2484, 0.2485], ["Cu", "4e", 0.5, 0.2496, 0.0824], ["Cu", "8f", 0.2414, 0.2464, 0.417], ["Au", "2b", 0.5, 0, 0.8324], ["Al", "2b", 0.5, 0, 0.3329]], "relaxed_in": "r²SCAN", "starting_structure": "a calculated one from the Alexandria database"}, "values": {"mean_charges_e": {"Cu": -0.04, "Au": -1.1, "Al": 1.7}, "charges_of_unlike_sites_e": {"Cu1": -0.01, "Cu2": 0.0, "Cu3": 0.06, "Cu4": -0.12, "Cu5": 0.0, "Cu6": -0.14, "Cu7": -0.05}, "mean_basin_volumes_Å3": {"Cu": 11.9, "Au": 19.2, "Al": 6.9}}, "ground_state": {"method": "r²SCAN", "program": "our DFT code", "energy_above_hull_meV_per_atom": 21, "magnetic_order": "none"}, "run_times": {"this_property": ["Our DFT code, r²SCAN single point with Bader charges (16 atoms, 1,080 k-points): 49 s on 16 vCPUs (AMD EPYC)."]}}